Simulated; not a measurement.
{"property": "energy of a planar fault", "host": "BP", "host_structure": "zinc-blende", "fault": "intrinsic stacking fault on (1 1 1)", "series": ["The intrinsic stacking fault on (1 1 1) in zinc-blende crystals", "Planar faults in zinc-blende BP"], "definition": "The energy is the excess over the perfect crystal, for each unit of the fault's area.", "method": "r²SCAN, with plane waves and PAW, in a periodic cell of 34 atoms with no vacuum, and one fault in its 45 Å. The stacking defines the structure, so none was searched for. The atoms and the cell relaxed along the normal, keeping the threefold symmetry. The plane waves faded out smoothly about a cutoff of 300 eV, with Gaussian smearing of 0.01 eV, and energies are taken to zero width. It was relaxed on 8×8×1 k-points, and its energy is on 14×14×1. The DFT code's search for lower electronic states ran on each final structure, and included magnetic ones. HSE06, PBEsol and LDA repeated it as single points on r²SCAN's structures, at 300, 300 and 300 eV. The structures were scaled by 0.996 for PBEsol and 0.990 for LDA, which brings the pure host to that functional's own volume. HSE06 took the coarser mesh, and its energies add r²SCAN's change from that to the finer one. TASK gave band edges alone. There is no spin–orbit coupling, and no vibration or temperature. Neighbours are listed out to 2.40 Å, or to 1.22 times the nearest one's distance if that is more.", "known_errors": "Against measured intrinsic, I2 and single Shockley faults in 20 semiconductors, the median error was 10% (6 mJ/m²) in r²SCAN, 11% in HSE06, 18% in PBEsol and 29% in LDA. r²SCAN missed by a factor of 1.7 to 4.6 in ZnO, where it was low, and in GaN, InN, BeO, ZnS and ZnSe, where it was high. Other stackings' energies weren't checked. Cells half as long again moved 14 faults' energies by 1.2 mJ/m² (0.5%) on average, and at most by 9 (2.5%).", "fault_energy_mJ_per_m2": {"r2SCAN": 75.8, "HSE06": 75.7, "PBEsol": 41.0, "LDA": 43.3}, "agreement": "The methods agree on the sign. They span 34.8, or 59% of their mean size.", "beyond_DFT": {"about": "The random-phase approximation on r²SCAN's orbitals, in the DFT code, for unrelaxed and evenly spaced layers in a cell of 16 atoms, on 11×11×2 k-points, at 570 eV with screening to 300. The estimate adds its difference from r²SCAN there to r²SCAN's relaxed energy. On 19 measured faults such estimates had a median error of 16% (4 mJ/m²), against about 10% for r²SCAN.", "in_that_cell_mJ_per_m2": {"r2SCAN": 89.4, "RPA": 102}, "RPA_estimate_mJ_per_m2": 88.0}, "band_edges": {"about": "These are one-electron levels of the repeated cell, with no exciton. Each shift is from the perfect crystal's edge, aligned by the atoms' potentials midway between faults, and a narrowing over the gap means that the bands overlap. r²SCAN looked for the edges at the crystal's valleys and along lines of the plane's zone, and the other functionals took its best k-points, which are in the cell's first two reciprocal vectors. A share is a level's within 4 Å of a fault's middle, where 18% of the atoms lie. A level that the fault binds weakly or repels depends on the faults' spacing, and on the field that their steps of potential leave between them. A shift away from the gap comes from the repetition, and a lone fault has none. Against 12 measured falls of an exciton's energy at stacking faults, HSE06's narrowing had a median error of 23% (0.03 eV). It was within 15% for six of seven faults in 4H-SiC and 78% too large for the (4,1) fault, and 31 to 52% too small in GaN, ZnO and GaAs. Other boundaries' levels weren't checked. Cells half as long again moved five narrowings by 0.02 eV (14%) on average, and more than doubled 3C-SiC's, which is polar.", "HSE06": {"perfect_gap_eV": 1.959, "narrowing_eV": 0.025, "last_filled_level": {"shift_eV": 0.065, "share_near_a_fault": 0.51, "k_in_the_plane": [0.0, 0.0]}, "first_empty_level": {"shift_eV": 0.04, "share_near_a_fault": 0.05, "k_in_the_plane": [0.417, 0.0]}}, "r2SCAN": {"perfect_gap_eV": 1.41, "narrowing_eV": 0.022, "last_filled_level": {"shift_eV": 0.061, "share_near_a_fault": 0.49, "k_in_the_plane": [0.0, 0.0]}, "first_empty_level": {"shift_eV": 0.039, "share_near_a_fault": 0.05, "k_in_the_plane": [0.417, 0.0]}}, "TASK": {"perfect_gap_eV": 1.479, "narrowing_eV": 0.021, "last_filled_level": {"shift_eV": 0.064, "share_near_a_fault": 0.47, "k_in_the_plane": [0.0, 0.0]}, "first_empty_level": {"shift_eV": 0.043, "share_near_a_fault": 0.04, "k_in_the_plane": [0.417, 0.0]}}, "agreement_on_the_narrowing": "The methods agree on the sign. They span 0.004, or 18% of their mean size."}, "rise_in_an_electron's_potential_energy_across_the_fault_towards_the_cation_face_eV": {"r2SCAN": -0.096, "HSE06": -0.101, "PBEsol": -0.1, "LDA": -0.102}, "at_the_fault_r2SCAN": {"energy_for_each_cell_of_the_plane_meV": 42.2, "area_of_that_cell_ang2": 8.91, "on_the_coarser_mesh_mJ_per_m2": 76.8, "expansion_along_the_normal_ang": 0.052, "before_relaxing_mJ_per_m2": 89.4, "layers_by_cubic_or_hexagonal_stacking": "cccccccchhccccccc", "nearest_inequivalent_atoms": [{"element": "B", "height_ang": -4.94, "stacking": "cubic", "neighbours_ang": "4 P at 1.964", "bader_charge_e": 0.69}, {"element": "P", "height_ang": -2.97, "stacking": "cubic", "neighbours_ang": "4 B at 1.964", "bader_charge_e": -0.67}, {"element": "B", "height_ang": -2.32, "stacking": "hexagonal", "neighbours_ang": "3 P at 1.965, 1 P at 1.986", "bader_charge_e": 0.65}, {"element": "P", "height_ang": -0.33, "stacking": "hexagonal", "neighbours_ang": "3 B at 1.967, 1 B at 1.986", "bader_charge_e": -0.66}, {"element": "B", "height_ang": 0.33, "stacking": "hexagonal", "neighbours_ang": "3 P at 1.967, 1 P at 1.984", "bader_charge_e": 0.65}, {"element": "P", "height_ang": 2.32, "stacking": "hexagonal", "neighbours_ang": "3 B at 1.966, 1 B at 1.984", "bader_charge_e": -0.67}, {"element": "B", "height_ang": 2.98, "stacking": "cubic", "neighbours_ang": "4 P at 1.965", "bader_charge_e": 0.68}, {"element": "P", "height_ang": 4.94, "stacking": "cubic", "neighbours_ang": "4 B at 1.964", "bader_charge_e": -0.68}]}, "perfect_crystal_r2SCAN": {"space_group": "F-43m (216)", "unstrained_cell_to_which_the_indices_refer": {"a_ang": 4.536, "b_ang": 4.536, "c_ang": 4.536, "alpha": 90.0, "beta": 90.0, "gamma": 90.0}, "bulk_modulus_at_fixed_shape_and_sites_GPa": 169, "unstrained_gap_eV": 1.41, "atoms": [{"element": "P", "neighbours_ang": "4 B at 1.964", "bader_charge_e": -0.68}, {"element": "B", "neighbours_ang": "4 P at 1.964", "bader_charge_e": 0.68}]}, "structure_r2SCAN": {"space_group": "P3m1 (156)", "cell_ang": [[3.208, 0.0, 0.0], [1.604, 2.778, 0.0], [0.0, 0.0, 44.576]], "atoms_ang": ["B 0.000 0.000 -0.025", "P 0.000 0.000 1.940", "B 3.208 1.852 2.595", "P 3.208 1.852 4.559", "B 1.604 0.926 5.214", "P 1.604 0.926 7.178", "B 0.000 0.000 7.833", "P 0.000 0.000 9.797", "B 3.208 1.852 10.452", "P 3.208 1.852 12.416", "B 1.604 0.926 13.071", "P 1.604 0.926 15.035", "B 0.000 0.000 15.690", "P 0.000 0.000 17.654", "B 3.208 1.852 18.309", "P 3.208 1.852 20.271", "B 1.604 0.926 20.929", "P 1.604 0.926 22.915", "B 3.208 1.852 23.577", "P 3.208 1.852 25.561", "B 1.604 0.926 26.222", "P 1.604 0.926 28.184", "B 0.000 0.000 28.838", "P 0.000 0.000 30.802", "B 3.208 1.852 31.457", "P 3.208 1.852 33.421", "B 1.604 0.926 34.076", "P 1.604 0.926 36.040", "B 0.000 0.000 36.695", "P 0.000 0.000 38.659", "B 3.208 1.852 39.314", "P 3.208 1.852 41.278", "B 1.604 0.926 41.933", "P 1.604 0.926 43.897"]}, "run_times": ["r²SCAN relaxation of the perfect crystal, in the DFT code (2 atoms): 7 s on 8 vCPUs (AMD EPYC).", "r²SCAN relaxation of a fault, with single points of it and of the perfect crystal, in the DFT code (34 atoms): 72 s on 16 vCPUs (Intel Xeon 6975P-C).", "HSE06 single points on r²SCAN's structures, in the DFT code (34 atoms): 450 s on 16 vCPUs (Intel Xeon).", "PBEsol search for the perfect crystal's volume, in the DFT code (2 atoms): 4 s on 8 vCPUs (AMD EPYC).", "PBEsol single points on r²SCAN's structures, in the DFT code (34 atoms): 44 s on 16 vCPUs (Intel Xeon).", "LDA search for the perfect crystal's volume, in the DFT code (2 atoms): 3 s on 8 vCPUs (AMD EPYC).", "LDA single points on r²SCAN's structures, in the DFT code (34 atoms): 66 s on 16 vCPUs (Intel Xeon Platinum 8259CL).", "TASK single points on r²SCAN's structures, in the DFT code (34 atoms): 69 s on 16 vCPUs (AMD EPYC).", "r²SCAN single points with the RPA's energy, on short unrelaxed cells, in the DFT code (16 atoms): 456 s on 32 vCPUs (Intel Xeon)."]}